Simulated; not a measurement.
{"formula": "Cs2AuPS4", "space_group": "Pbcm", "property": "effective masses", "method": {"name": "r²SCAN+rVV10 without spin–orbit coupling or phonons, as the bare bands' conductivity masses, averaged over each edge's carriers at 300 K", "program": "The DFT code and BoltzTraP2 26.3.1", "known_error": "In our tests against HSE06 with spin–orbit coupling, r²SCAN's mean masses were 8% off for the electrons of 12 semiconductors and 13% off for the holes of nine, which were mostly too light."}, "notes": ["A carrier's mass is the harmonic mean over directions.", "The distance to the next band is the least at one k-point, among the states within 0.1 eV of the edge.", "Spin–orbit coupling on its heavy atoms can change the masses markedly.", "Coordinates of k are in the reciprocal axes of the conventional cell.", "The remaining notes are on the crystal's structure and ground state.", "The gap in r²SCAN+rVV10 is typically 20 to 30% too narrow, by our tests."], "values": {"electron_mass_mₑ": 0.72, "electron_masses_by_direction_mₑ": {"along c": 0.32, "along b": 1.7, "along a": 2.4}, "electron_density_of_states_mass_mₑ": 0.97, "effective_density_of_conduction_states_at_300_K_per_cm3": 2.4e+19, "conduction_bottom_at": "zone-boundary point k = (0.5, 0, 0)", "distance_to_the_next_conduction_band_eV": 0.0, "hole_mass_mₑ": 1.9, "hole_masses_by_direction_mₑ": {"along c": 0.85, "along a": 3.1, "along b": 15}, "hole_density_of_states_mass_mₑ": 2.5, "effective_density_of_valence_states_at_300_K_per_cm3": 9.9e+19, "valence_top_at": "zone-boundary point k = (0.5, 0, 0)", "distance_to_the_next_valence_band_eV": 0.0}, "structure": {"cell": {"a": 6.851, "b": 20.105, "c": 7.018}, "sites": [["Cs", "4d", 0.1031, 0.1642, 0.25], ["Cs", "4d", 0.293, 0.4854, 0.25], ["Au", "4c", 0.6092, 0.25, 0], ["P", "4d", 0.2244, 0.8868, 0.25], ["S", "4d", 0.0319, 0.3382, 0.25], ["S", "4d", 0.2041, 0.9871, 0.25], ["S", "8e", 0.3873, 0.6359, 0.5056]], "relaxed_in": "r²SCAN+rVV10", "starting_structure": "a calculated one from the Materials Project"}, "ground_state": {"method": "r²SCAN+rVV10", "program": "dft", "energy_above_hull_meV_per_atom": 0, "magnetic_order": "none"}, "run_times": {"this_property": ["r²SCAN+rVV10 single point with band energies, 6 runs (32 atoms, 12 k-points): from 17 s (bands at 18 k-points) to 2.0 min (bands at 320 k-points) on 16 vCPUs (AMD EPYC), summing to 6.1 min.", "BoltzTraP2, band interpolation and Boltzmann transport (32 atoms, 10 bands, 210 irreducible k-points): 10 s on 4 vCPUs (AMD EPYC).", "Together these used 98 vCPU-minutes."]}}